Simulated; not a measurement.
{"formula": "BaEr2CuO5", "space_group": "Pnma", "property": "a calculation that gave no result", "of": "the electronic and static permittivities, Born charges and optical vibrations at Γ", "method": {"name": "the dielectric response, starting from the crystal as relaxed in HSE06+D3", "program": "Our DFT code and perhaps", "in_general": "Perturbation theory gives the electronic permittivity and, except in most magnets, the Born charges. Where it can't take the ground state's functional, another stands in. Harmonic vibrations give the ions' part. Against measurements, r²SCAN's electronic permittivity was typically 5% off (HSE06's 2%), at worst 31% high or 66% low, and the top frequency 3%. Across 120 crystals, r²SCAN's static permittivity was typically 4% off below 20, and 21% above. Our DFT code gives the electrons' response and force constants. A repeat uses VASP. Our own scripts take slopes where runs give only forces or Berry phases, impose symmetry and sum rules, find the modes, and apply Gonze and Lee's formulas.", "caveats": ["Our PAW files hold the 4f electrons of Er in the core, as those of a trivalent ion, so its 4f moments and levels are left out unless a method treats that shell by name."]}, "notes": ["Its times may leave out other runs that it had begun."], "structure": {"cell": {"a": 11.94, "b": 5.561, "c": 6.991}, "sites": [["Ba", "4c", 0.0954, 0.25, 0.0709], ["Er", "4c", 0.2114, 0.25, 0.6177], ["Er", "4c", 0.426, 0.25, 0.8977], ["Cu", "4c", 0.3398, 0.25, 0.287], ["O", "4c", 0.3994, 0.25, 0.5823], ["O", "8d", 0.067, -0.0058, 0.6653], ["O", "8d", 0.227, 0.0032, 0.3583]], "relaxed_in": "HSE06+D3", "starting_structure": "a measured one from the Crystallography Open Database"}, "notes_on_the_results": {"notes": ["It was stopped before it finished."]}, "run_times": {"this_calculation": ["Our DFT code, HSE06 single point (72 atoms, 6 k-points, spin-polarised): 6.0 h on 16 vCPUs (Intel Xeon).", "Our DFT code, HSE06 DFPT permittivity and Born charges with their ground state, unfinished (72 atoms, 6 k-points, spin-polarised): 10 h on 32 vCPUs (Intel Xeon).", "Together these used 415 vCPU-hours."]}}